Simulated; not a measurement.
{"formula": "Fe2IrPd", "space_group": "Pmmm", "property": "magnetic ground state among collinear orders", "method": {"name": "r²SCAN", "program": "dft", "known_error": "On metals of V to Ni other than oxides and halides in our tests, it told rightly whether a magnet has a net moment or is an antiferromagnet in 82 of 96, made strong magnets' net moments 14% too large on average, and gave moments to 13 of 22 that have no magnetic order. Its competing phases and elements may have used any of our builds. Put on one zero, their energies agreed within 0.13 meV per atom in nine of ten, but about one magnetic run in fifty ended in another state."}, "notes": ["The moments are spins alone, and a site's is that within a sphere whose radius is about 0.4 of its atom's shortest bond.", "The values with spin–orbit coupling rest on a further run, with no atom moved and the spins started along c. All the others leave it out.", "r²SCAN puts the magnetic metals Cr, Fe and Co too low in energy beside many of their compounds, so one that has been made can seem unstable, most of all where that element is among its competing phases.", "Plain r²SCAN's moments in the antiferromagnetic metals that we tested were about right where the measured ones are large, but 1 to 2 μB too high where those are about 2 μB or less. Plain r²SCAN also gives moments, small or large, to many metals that have no magnetic order."], "caution": "Some of these results are doubtful; see the notes after them.", "values": {"magnetic_order": "antiferromagnetic", "kind_of_order_is_decided_in_this_method": true, "net_moment_μB_per_formula_unit": 0.0, "site_moments_μB": {"Fe": [3.29, -3.29]}, "with_spin_orbit": {"sizes_of_spin_moments_μB": {"Fe": 3.28}}, "without_it_on_the_same_k_points": {"sizes_of_spin_moments_μB": {"Fe": 3.29}}, "list_of_orders": [{"order": "the ground state's order (spins opposed in all of the Fe–Fe pairs at 2.74 Å, all at 2.83 Å, all at 2.91 Å and all at 3.44 Å)", "energy_meV_per_magnetic_atom": -130}, {"order": "spins opposed in none of the Fe–Fe pairs at 2.74 Å, all at 2.83 Å, none at 2.91 Å and none at 3.44 Å", "energy_meV_per_magnetic_atom": -98}, {"order": "spins opposed in all of the Fe–Fe pairs at 2.74 Å, none at 2.83 Å, all at 2.91 Å and none at 3.44 Å", "energy_meV_per_magnetic_atom": -87}, {"order": "spins opposed in all of the Fe–Fe pairs at 2.74 Å, none at 2.83 Å, none at 2.91 Å and none at 3.44 Å", "energy_meV_per_magnetic_atom": -55}, {"order": "parallel spins", "energy_meV_per_magnetic_atom": 0}]}, "structure": {"cell": {"a": 2.806, "b": 3.44, "c": 5.619}, "sites": [["Fe", "2q", 0, 0, 0.2393], ["Ir", "1f", 0.5, 0.5, 0], ["Pd", "1h", 0.5, 0.5, 0.5]], "relaxed_in": "r²SCAN", "starting_structure": "a calculated one from the Alexandria database"}, "ground_state": {"method": "r²SCAN", "program": "dft", "energy_above_hull_meV_per_atom": 24}, "notes_on_the_results": {"notes": ["By their coarse meshes of k-points, the list's energies can be several meV off.", "Spins are opposed in all of the Fe–Fe pairs at 2.69 Å and in all at 2.81 Å. The spins form alternating (112) layers, 1.7 Å apart.", "This is the lowest state found from 23 collinear starts. The list's distances and energies, per Fe, are from rougher runs with fewer k-points, on the structure relaxed from parallel spins. With the two compared states relaxed and with the full k-points, this state lies 136 meV per Fe below parallel spins. The list leaves out further states, from −51 up."]}}